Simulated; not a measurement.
{"formula": "VNi4Ga", "space_group": "C2/m", "property": "relaxed structure and formation energy", "method": {"name": "r²SCAN", "program": "dft", "known_error": "On alloys and other crystals with few anions or none in our tests, it missed measured formation enthalpies by 0.05 eV per atom and volumes by 1.5% on average. Its competing phases and elements may have used any of our builds. Put on one zero, their energies agreed within 0.13 meV per atom in nine of ten, but about one magnetic run in fifty ended in another state."}, "notes": ["A learned potential took the relaxation's first steps, and DFT finished it. No distortion of lower symmetry was looked for, except any that an order of spins or orbitals brings, so the crystal may be unstable against one.", "The hull is built from a list of measured and predicted phases of these elements, in the same method. Most of those were relaxed by a learned potential and then loosely by DFT, which in a few left the potential's cell as it was.", "In our tests the cohesive energies of 22 transition metals missed by 0.4 eV per atom on average, and a compound carries its elements' errors in proportion.", "The states at the Fermi level are averaged over about 0.1 eV.", "A label such as Ni1 counts that element's sites, in the structure's order.", "The formation energy is relative to bcc V, ferromagnetic fcc Ni and α-Ga.", "Our list of phases has no other structure of this formula, so none was compared."], "values": {"formation_energy_eV_per_atom": -0.245, "energy_above_hull_meV_per_atom": 47, "cohesive_energy_eV_per_atom": 4.6, "band_gap_eV": 0.0, "states_at_fermi_level_per_eV_per_atom": 0.63, "unenhanced_sommerfeld_coefficient_mJ_per_K2_per_mol_of_atoms": 1.48, "density_g_per_cm3": 8.72, "volume_Å3_per_atom": 11.29, "magnetic_order": "none", "dimensions_of_bonding": 3, "is_polar": false, "nearest_neighbours_Å": {"Ni–Ni": 2.44, "V–Ni": 2.46, "Ni–Ga": 2.48}, "neighbours": {"V": "10 Ni (8 at 2.46 and 2 at 2.55 Å) and 2 Ga at 2.61 Å [cuboctahedron]", "Ni1": "7 Ni at 2.44 to 2.68 Å, 3 V (2 at 2.46 and 1 at 2.55 Å) and 2 Ga at 2.52 Å [cuboctahedron]", "Ni2": "2 V at 2.46 Å, 3 Ga (2 at 2.48 and 1 at 2.60 Å) and 7 Ni at 2.51 to 2.68 Å [cuboctahedron]", "Ga": "10 Ni (4 at 2.48, 4 at 2.52 and 2 at 2.60 Å) and 2 V at 2.61 Å [cuboctahedron]"}, "shortest_distances_of_other_pairs_Å": {"V–V": 3.38, "Ga–Ga": 3.38}, "lowest_mixture_of_other_formulas": [{"formula": "VNi6Ga", "space_group": "P4/mmm", "share_of_atoms": 0.8, "formation_energy_eV_per_atom": -0.279, "structure_is_from": "the Materials Project"}, {"formula": "VNiGa", "space_group": "P6_3/mmc", "share_of_atoms": 0.2, "formation_energy_eV_per_atom": -0.346, "structure_is_from": "Alexandria"}], "energy_above_that_mixture_meV_per_atom": 47}, "structure": {"cell": {"a": 8.09, "b": 3.383, "c": 5.216, "beta": 108.4}, "sites": [["V", "2a", 0, 0, 0], ["Ni", "4i", 0.3328, 0, 0.1574], ["Ni", "4i", 0.3381, 0, 0.673], ["Ga", "2c", 0, 0, 0.5]], "relaxed_in": "r²SCAN", "before_relaxation": {"source": "a calculated one from the Alexandria database", "space_group": "C2/m", "cell": {"a": 8.172, "b": 3.44, "c": 5.258, "beta": 108.44}, "sites": [["V", "2a", 0, 0, 0], ["Ni", "4i", 0.3325, 0, 0.1571], ["Ni", "4i", 0.3384, 0, 0.6735], ["Ga", "2c", 0, 0, 0.5]]}}, "notes_on_the_results": {"notes": ["No lower state came from starting with parallel or opposed spins."]}, "run_times": {"relaxation_and_ground_state": ["The learned potential PET-OMat, first guess at the structure, which DFT may not use (6 atoms): 11 s on 4 vCPUs (AMD EPYC).", "r²SCAN single point, 7 runs (6 atoms): from 8 s (135 k-points, spin-polarised) to 19 s (1,280 k-points) on 4 vCPUs (AMD EPYC), summing to 98 s.", "r²SCAN single point, 4 runs (12 atoms, 288 k-points, spin-polarised, light settings): 11 to 16 s each on 16 vCPUs (AMD EPYC), summing to 52 s.", "r²SCAN relaxation (6 atoms, 525 k-points, 6 steps): 10 s on 16 vCPUs (AMD EPYC).", "r²SCAN single point with band energies (6 atoms, 672 k-points, bands at 873 k-points): 11 s on 16 vCPUs (AMD EPYC).", "Together these used 27 vCPU-minutes."]}}